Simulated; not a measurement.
{"formula": "TaAlGe", "space_group": "Fdd2", "property": "orbital make-up of the electronic states", "method": {"name": "r²SCAN, with Löwdin's projections of the states", "program": "our DFT code", "known_error": "In our tests on 61 crystals, our DFT code and VASP agreed within 0.05 eV on a centre and 1 point on a share nine times in ten, but another choice of orbitals often changes a share by 10 to 60% of itself, and typically moves a centre by 0.1 eV, or by 0.3 for an early metal's d and 0.7 for a metal's p."}, "notes": ["Our DFT code projects the states on free atoms' orbitals, made orthogonal by Löwdin's method, and our own script averages over energy, so counts and shares are approximate.", "A shell's centre is the mean energy of the middle 80% of its filled states, over all its element's atoms, and its marks are the means around their 10% and 90% points. Its count includes its share of the bonds, so a formally empty shell has one too.", "Energies are from the Fermi level, and states are counted down to −17 eV. A shell may have gaps between its marks, so its centre is a mean and needn't be a level. Weight in a distant band can pull a mark far out, and the centre too.", "Densities of states are of both spins, and are converged to about 5%, except beside narrow peaks and in dips. Those at the Fermi level are averaged over about 0.1 eV, so beside a steep edge they take in its tail.", "The rest of the states lies in shells that aren't named, such as most elements' outer s, or in no orbital, as between the atoms. Most metals' empty p shells aren't projected on, so their neighbours' counts and shares take in part of that weight.", "These states are calculated without spin–orbit coupling, which would split Ta 5d."], "structure": {"cell": {"a": 5.055, "b": 8.927, "c": 8.53}, "sites": [["Ta", "8a", 0, 0, 0], ["Al", "8a", 0, 0, 0.3386], ["Ge", "8a", 0, 0, 0.6671]], "relaxed_in": "r²SCAN", "starting_structure": "a calculated one from the Open Quantum Materials Database"}, "values": {"filled_shells": {"Ta 5d": {"electrons_per_atom": 4.3, "centre_eV": -2.1, "lower_mark_eV": -6.0, "upper_mark_eV": -0.5}, "Al 3p": {"electrons_per_atom": 2.1, "centre_eV": -3.84, "lower_mark_eV": -10.0, "upper_mark_eV": -0.9}, "Ge 4s": {"electrons_per_atom": 1.3, "centre_eV": -8.64, "lower_mark_eV": -11.1, "upper_mark_eV": -3.3}, "Ge 4p": {"electrons_per_atom": 2.8, "centre_eV": -3.5, "lower_mark_eV": -7.2, "upper_mark_eV": -1.0}}, "states_at_the_fermi_level_per_eV_per_atom": 0.28, "mean_states_per_eV_per_atom_in_ranges_from_the_fermi_level": {"−1.5 to 0 eV": 0.72, "−0.3 to 0 eV": 0.34, "0 to 0.3 eV": 0.22, "0 to 1.5 eV": 0.29}, "shares_at_the_fermi_level_percent": {"Ta 5d": 70, "Ge 4p": 13, "Al 3p": 10, "Ge 4s": 1, "the rest": 6}, "states_at_the_fermi_level_per_eV_per_atom_of_its_element": {"Ta 5d": 0.59, "Al 3p": 0.084, "Ge 4s": 0.01, "Ge 4p": 0.11}}, "ground_state": {"method": "r²SCAN", "program": "our DFT code", "energy_above_hull_meV_per_atom": 17, "magnetic_order": "none"}, "notes_on_the_results": {"notes": ["Within 1.5 eV of the Fermi level the density of states, per eV and atom and averaged over about 0.1 eV, is highest (1.30) at −1.35 eV. It stays above half of that from −2.12 to −0.78 eV, which reaches beyond those 1.5 eV. Within 1.5 eV of the Fermi level it is lowest (0.16) at +0.45 eV."]}, "run_times": {"this_property": ["Our DFT code, r²SCAN single point with density of states (6 atoms, 9×9×9 k-mesh, 17×17×17 k-mesh for the density of states): 26 s on 16 vCPUs (AMD EPYC)."]}}